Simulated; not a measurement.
{"formula": "Cu2InAlSe3S", "space_group": "P1", "property": "lattice thermal conductivity", "of": {"temperature_K": 600}, "method": {"name": "the phonons' Boltzmann equation with three-phonon, four-phonon and isotope scattering, and wave-like tunnelling between branches, on forces from r²SCAN", "program": "The DFT code, phono3py 4.13 and FourPhonon 1.3, with our own scripts for the force constants", "known_error": "In our tests near 300 K, some in PBEsol, crystals that were too anharmonic for this method or had imaginary modes came out at 0.3 to 4 times the measured value."}, "notes": ["In and Al are ordered here on sites with like surroundings, over which a real sample may mix them at random. The conductivity is the ordered model's. Scattering by disorder is left out, so the disordered alloy's may be several times lower, above all where it mixes unlike masses.", "An element's sites are numbered in the order in which the structure lists them.", "Wavevectors q are in the reciprocal axes of the conventional cell.", "The remaining notes are on the crystal's structure and ground state.", "r²SCAN puts Cu's and Ag's filled d levels too high, so such a compound's gap is typically 0.6 to 1.1 eV too narrow, and can close."], "caution": "Some of these results are doubtful; see the notes after them.", "structure": {"cell": {"a": 5.62, "b": 5.626, "c": 6.855, "alpha": 113.94, "beta": 113.94, "gamma": 90.16}, "sites": [["Cu", "1a", 0, 0, 0], ["Cu", "1a", 0.2374, 0.7029, 0.472], ["In", "1a", 0.7251, 0.2295, 0.4848], ["Al", "1a", 0.4758, 0.473, 0.9921], ["Se", "1a", 0.1289, 0.624, 0.7517], ["Se", "1a", 0.5946, 0.0918, 0.7514], ["Se", "1a", 0.8626, 0.8275, 0.2236], ["S", "1a", 0.3441, 0.3604, 0.2231]], "relaxed_in": "r²SCAN", "starting_structure": "a calculated one from the Open Quantum Materials Database"}, "values": {"conductivity_W_per_m_K": null}, "ground_state": {"method": "r²SCAN", "program": "dft", "energy_above_hull_meV_per_atom": 24, "magnetic_order": "none"}, "notes_on_the_results": {"notes": ["The conductivity isn't settled, since in displacements as large as thermal motion's at 600 K the cubic forces are 30.6% of the harmonic ones, and we trust force constants of the lattice at rest only up to 30%. Its phonons' widths are on average 7.3% of their frequencies. The fitted force constants give no imaginary phonon.", "The solution itself came to 2.19 W/(m K), as a mean over directions. That and the figures below may be far off, and count as no values. In our tests, crystals that were too anharmonic mostly came out at 0.4 to 0.9 times their measured conductivities, but CuI at 4 times. The force constants were fitted to the forces in 296 randomly displaced supercells, with Born charges found by perturbation theory with r²SCAN.", "By direction, the solution came to 2.22 W/(m K) along a, 2.18 along b and 2.20 along c, and its principal values are 2.14, 2.21 and 2.22. The lowest lies 28° from the normal to a and c.", "The heat capacity is 1.83 MJ/(m³ K). In displacements as large as classical thermal motion's, the cubic forces are 31% of the harmonic ones. The strongest bonds set that figure, which says little of a loosely held atom. Over all the modes, most of which carry little heat, the phonons' widths are on average 7.3% of their frequencies, and would be 4.1% without four-phonon scattering. Four-phonon collisions make 24% of the scattering of those that carry the heat.", "Half of the heat is carried by phonons below 28 cm⁻¹, and nine tenths below 52, in a spectrum that reaches 421 and whose widest gap runs from 367 to 403. Half is carried by free paths of over 74 nm, in modes that hold 0.26% of the heat capacity. Half is carried by phonons that are faster than 2.4 km/s, and half by those that live longer than 31 ps. These medians follow whichever modes still carry the heat, so more scattering can raise them.", "By frequency, 26% of the heat is carried below 20 cm⁻¹, and from there, in steps of 10 cm⁻¹, the shares are 31, 14, 17, 6 and 2%, with 5% above 70. By branch, counted from the lowest at each wavevector, the first 6 carry 42, 29, 23, 1, 1 and 1%, and the other 18 together 3%.", "These are the 8 modes with the largest shares of the heat on this mesh of 1,521 wavevectors, each with its number of equivalent wavevectors, its frequency, speed and lifetime, and their joint share: branch 1 at q = (1/13, 0, 0), ×2, 11 cm⁻¹, 2.6 km/s, 240 ps, 4.0%; branch 1 at q = (0, 1/13, 0), ×2, 11 cm⁻¹, 2.7 km/s, 180 ps, 3.4%; branch 3 at q = (1/13, 0, 0), ×2, 23 cm⁻¹, 4.5 km/s, 55 ps, 2.9%; branch 3 at q = (0, 1/13, 0), ×2, 23 cm⁻¹, 4.6 km/s, 54 ps, 2.8%; branch 3 at q = (0, 1/13, −1/9), ×2, 29 cm⁻¹, 4.5 km/s, 37 ps, 2.2%; branch 3 at q = (0, 0, 1/9), ×2, 28 cm⁻¹, 4.2 km/s, 40 ps, 1.9%; branch 3 at q = (1/13, 0, −1/9), ×2, 29 cm⁻¹, 4.5 km/s, 32 ps, 1.9%; branch 1 at q = (1/13, 0, −1/9), ×2, 12 cm⁻¹, 1.9 km/s, 180 ps, 1.8%. The modes nearest Γ also stand for the longer waves that the mesh misses, so their shares, and those of the lowest frequencies, depend on the mesh. The four-phonon rates are sampled at random, so the lifetime and share of a mode that is scattered mostly that way can be far off.", "It would be 32% higher without four-phonon scattering, the same with one isotope of each element, and the same by relaxation times, which treat every collision as resisting the flow. Tunnelling between modes gives 7% of it, or 0.15 W/(m K), which is left out of the shares of the heat above. Our own correction for the longest sound waves, which phono3py's mesh samples poorly, gives 17% of the conductivity. In grains of 100 nm, whose walls scatter every phonon, it is 1.26 W/(m K), or 58% as much. That includes 0.15 W/(m K) of tunnelling, which was calculated again with the walls' scattering added to the modes' widths. Of the heat in those grains, tunnelling aside, half is carried below 39 cm⁻¹ and nine tenths below 67, and the lowest three branches carry 88%. Tunnelling isn't calculated again for the mean values without four-phonon scattering and with one isotope of each element, but is held at 0.15 W/(m K).", "By the fitted force constants, the lowest optical mode at Γ is 62 cm⁻¹, with 55% of its kinetic energy on Cu (33% on Cu1 and 21% on Cu2), 28% on Se (11% on Se1 and 10% on Se2) and 15% on In; and the lowest mode of the waves that double the cell, at q = (1/2, 1/2, 1/2), is 48 cm⁻¹, with 38% of its kinetic energy on Se (19% on Se1 and 19% on Se2), 33% on In and 28% on Cu (27% on Cu2). A mode can be low because its atoms are heavy, so these shares needn't show which atom is held most loosely.", "At 600 K its phonons are strongly damped. Heat then also shifts their frequencies, which is left out, and can change the value by a third or more.", "A separate calculation of its harmonic spectrum, by frozen waves, found no imaginary mode at its own wavevectors."]}, "run_times": {"this_property": ["Drawing of randomly displaced supercells: 2 s on 4 vCPUs (Intel Xeon).", "r²SCAN single point, 82 runs: from 12 s (40 atoms, 2×2×2 k-mesh) to 30 s (40 atoms, 12 k-points) on 16 vCPUs (AMD EPYC), summing to 23 min.", "r²SCAN single point, 218 runs: from 18 s (24 atoms, 9 k-points) to 59 s (32 atoms, 12 k-points) on 4 vCPUs, summing to 2.1 h.", "r²SCAN DFPT permittivity and Born charges with their ground state (8 atoms, 150 k-points, further k-points of its own for the field's response): 2.3 min on 16 vCPUs (AMD EPYC).", "phono3py and FourPhonon, phonon Boltzmann transport with three-phonon scattering and randomly sampled four-phonon processes, after a fit of force constants to given forces (8 atoms, 1,521 three-phonon q-points): 15 min on 16 vCPUs (AMD EPYC).", "Together these used 19 vCPU-hours."]}}